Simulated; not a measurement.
{"formula": "CaTi2SnO6", "space_group": "Amm2", "property": "large polarons", "method": {"name": "r²SCAN, by Fröhlich's model and Feynman's solution of it, from the band masses, the Born charges and the vibrations at Γ", "program": "dft", "known_error": "In our tests on six simple semiconductors and halides, the electrons' coupling lay within 20% of the value that follows from measurements in five (listed by Devreese, arXiv:cond-mat/0004497) and was half of it in CuCl (whose measured phonon we took from memory), and holes, edges of d or f bands and compounds of Pb, Bi or Po weren't tested."}, "notes": ["Spin–orbit coupling is left out. Where an edge is made of the levels of Sn, other than s levels, it can change that carrier's mass severalfold, and the other values change with the mass.", "Masses are in electron masses, at the polar phonons' energy from each band edge, and α is the Fröhlich coupling. The model leaves out short-range forces, which can trap a carrier whatever its α.", "Here k is in the reciprocal vectors of the cell that is given.", "The remaining notes are on the crystal's structure and ground state.", "The gap in r²SCAN is typically 20 to 30% too narrow, by our tests."], "structure": {"cell": {"a": 3.711, "b": 7.502, "c": 9.218}, "sites": [["Ca", "2a", 0, 0, 0], ["Ti", "4e", 0.5, 0.2485, 0.281], ["Sn", "2a", 0, 0, 0.4975], ["O", "2b", 0.5, 0, 0.366], ["O", "2b", 0.5, 0, 0.8191], ["O", "4d", 0, 0.2383, 0.3482], ["O", "4e", 0.5, 0.1964, 0.0974]], "relaxed_in": "r²SCAN", "starting_structure": "a calculated one, made by putting other elements into a structure from the Materials Project or the Crystallography Open Database and relaxing it with the learned potential PET-OMat"}, "values": {"electron_frohlich_coupling": 2.63, "electron_polaron_binding_meV": 205, "electron_polaron_mass_m_e": 3.2, "hole_frohlich_coupling": 2.57, "hole_polaron_binding_meV": 206, "hole_polaron_mass_m_e": 2.5, "mean_longitudinal_polar_phonon_meV": 77}, "ground_state": {"method": "r²SCAN", "program": "dft", "energy_above_hull_meV_per_atom": 39, "magnetic_order": "none"}, "notes_on_the_results": {"notes": ["ε∞ is 5.07 and ε₀ is 18.9, and 1/ε∞ − 1/ε₀, as a mean over directions, is 0.143. The longitudinal polar modes that screen most lie between 52 and 107 meV.", "Electrons, at the zone-boundary point k = (0, 0, 1): the conductivity mass is 1.6, and α uses ⟨√m⟩² = 1.9. Summed over the polar modes, α is 2.63, and with a mean phonon of 75 meV the length √(ħ/2mω) is 5.2 Å. The polaron is bound by 205 meV, and its mass is 3.2. With the band's anisotropy, the coupling adds to the polaron's mass, to first order, as α = 3.38 would in a round band. By direction and band, the masses run from about 0.99 to 17 or more, so one mass stands for them only roughly. So heavy a carrier, with so short a length, may really be a small polaron, which this model doesn't describe.", "Holes, at the zone-boundary point k = (0, 0, 1): the conductivity mass is 1.3, and α uses ⟨√m⟩² = 1.7. Summed over the polar modes, α is 2.57, and with a mean phonon of 77 meV the length √(ħ/2mω) is 5.3 Å. That is only a few atomic spacings, so the model's values are rough, and the carrier may well trap itself and hop. The polaron is bound by 206 meV, and its mass is 2.5. With the band's anisotropy, the coupling adds to the polaron's mass, to first order, as α = 3.45 would in a round band. By direction and band, the masses run from about 0.48 to 4.0 or more, so one mass stands for them only roughly.", "Each band within 0.12 eV of an edge is calculated out to 0.4 Å⁻¹ from it, and interpolated smoothly between the calculated directions. The conductivity mass is from the carriers' mean squared speed in those bands, by Boltzmann's weights. Their kT is set to two fifths of the phonons' energy, so that a parabolic band's current would be carried at that energy.", "For the coupling and the range of masses, a band is taken as a parabola in each direction, which understates α and the polaron's mass where it flattens further out. Where it doesn't reach the phonons' energy, the parabola is fitted where it comes nearest to that, and is rough. In the coupling, a split-off band counts by its Boltzmann factor at 300 K, or is left out if it's over 0.04 eV away and flat in some direction. A polaron's mass is the conductivity mass times the factor that Feynman's whole solution gives for the ellipsoid that best fits its band."]}, "run_times": {"this_property": ["r²SCAN DFPT Γ-point phonons, permittivity and Born charges with their ground state (10 atoms, 120 k-points, further k-points of its own for the field's response): 27 s on 16 vCPUs (AMD EPYC).", "r²SCAN single point with band energies (10 atoms, 72 k-points, bands at 56 k-points): 17 s on 4 vCPUs (AMD EPYC).", "Together these used 8.3 vCPU-minutes."]}}